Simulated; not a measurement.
{"formula": "Cu8ZnAl4", "space_group": "Pmm2", "property": "optical response and colour of a metal", "method": {"name": "r²SCAN", "program": "dft", "known_error": "In our tests on 21 metals, its reflectance near 633 nm missed the measured one by 4 percentage points in the median, but by 19 to 28 in copper, TiN and AuAl₂, and in an earlier test by 38 in VN."}, "notes": ["The spectrum is that of independent particles, without local fields or spin–orbit coupling. The free electrons' damping isn't calculated, but taken as 0.1 eV. The transitions between bands are smeared by 0.1 eV, and their lifetimes, which would smooth peaks and dips, are left out.", "A reflectance is a flat surface's at normal incidence, and the colour is that of its mirror reflection in daylight. They and ε are means over polarisations. The film is free-standing and has that mean ε, and the sunlight is AM1.5G. The sphere is far smaller than the wavelength, and a value for a range is a mean over photon energy.", "r²SCAN puts the filled d bands of Cu too high, so any transitions from them begin too low, in a true metal by some tenths of an eV.", "The lowest plasmon is taken as the first energy at which ε₁ rises through zero with an ε₂ under 2, or under 5 if that zero is sharp. The strongest peak of energy loss can lie far higher. Over 8 eV ε₁ often grazes zero, so the plasmon can be many eV wide, and another zero could have counted. Its energy hasn't been tested against measurement."], "structure": {"cell": {"a": 2.822, "b": 4.084, "c": 14.616}, "sites": [["Cu", "1a", 0, 0, 0], ["Cu", "1a", 0, 0, 0.2884], ["Cu", "1b", 0, 0.5, 0.1057], ["Cu", "1b", 0, 0.5, 0.706], ["Cu", "1c", 0.5, 0, 0.428], ["Cu", "1c", 0.5, 0, 0.7024], ["Cu", "1d", 0.5, 0.5, 0.255], ["Cu", "1d", 0.5, 0.5, 0.5566], ["Zn", "1a", 0, 0, 0.8373], ["Al", "1a", 0, 0, 0.5674], ["Al", "1b", 0, 0.5, 0.4047], ["Al", "1c", 0.5, 0, 0.1447], ["Al", "1d", 0.5, 0.5, 0.9521]], "relaxed_in": "r²SCAN", "starting_structure": "a calculated one from the Alexandria database"}, "values": {"unscreened_plasma_energy_of_free_electrons_eV": 6.11, "least_unscreened_plasma_energy_over_polarisations_eV": 5.23, "polarisation_of_plasmon_and_onset": "along b", "lowest_plasmon_eV": 15.3, "interband_onset_eV": null, "reflectance_percent": {"450 nm": 64, "550 nm": 66, "633 nm": 70, "650 nm": 69}, "permittivity_at_633_nm": {"ε1": -14, "ε2": 22}, "interband_ε2": {"0.5 eV": 106, "0.75 eV": 63, "1 eV": 42, "1.25 eV": 28, "1.5 eV": 23, "2 eV": 21, "3 eV": 12, "5 eV": 6.0}, "plasmonic_quality_−ε1/ε2_at_633_nm": 0.64, "colour_CIELAB": {"L*": 85, "a*": 3, "b*": 2, "C*": 4}, "sunlight_absorbed_by_an_opaque_piece_percent": 27, "daylight_through_a_10_nm_film_percent": 22, "width_of_hyperbolic_range_eV": 0.0, "absorption_of_a_small_sphere_in_water_um2_per_um3": {"400 to 700 nm": 14, "700 to 1350 nm": 3.5}, "mean_interband_ε2_from_800_to_2500_nm": 46}, "ground_state": {"method": "r²SCAN", "program": "dft", "energy_above_hull_meV_per_atom": 97, "magnetic_order": "none"}, "notes_on_the_results": {"notes": ["The free electrons' plasma energy is 6.11 eV (5.9 along a, 7.0 along b and 5.2 along c). The plasmon is given for light polarised along b, where the crystal conducts best. With the transitions between bands, the lowest plasmon lies at 15.30 eV, where that polarisation's ε₁ rises through zero and ε₂, with the free electrons' part, is 0.78.", "For light polarised along b, the ε₂ of the transitions between bands is already over 1 at 0.3 eV, the lowest energy that is looked at, so no onset is given. A clear window, in which it stays under 1 just above the plasmon, is looked for only where the plasmon lies under 5 eV.", "At 633 nm, depending on the polarisation, it reflects 70% along a, 71% along b and 68% along c, a contrast of 3 points.", "The absorption of a small sphere of it in water has no strong, clear peak between 0.5 and 5 eV, but rises to 89 μm² per μm³ by 5 eV. The sphere's plasmon needs ε₁ near −3.5 and a small ε₂."]}, "run_times": {"this_property": ["r²SCAN single point with independent-particle optics (13 atoms, 352 k-points, 176-point k-mesh for the optics, 144 bands, k·p interpolation between the k-points): 1.9 min on 4 vCPUs (AMD EPYC)."]}}